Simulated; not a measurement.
{"formula": "ScNiGa5", "space_group": "P4/mmm", "property": "relaxed structure and formation energy", "method": {"name": "r²SCAN", "program": "dft", "known_error": "On alloys and other crystals with few anions or none in our tests, it missed measured formation enthalpies by 0.05 eV per atom and volumes by 1.5% on average. Its competing phases and elements may have used any of our builds. Put on one zero, their energies agreed within 0.13 meV per atom in nine of ten, but about one magnetic run in fifty ended in another state."}, "notes": ["A learned potential took the relaxation's first steps, and DFT finished it. No distortion of lower symmetry was looked for, except any that an order of spins or orbitals brings, so the crystal may be unstable against one.", "The hull is built from a list of measured and predicted phases of these elements, in the same method. Most of those were relaxed by a learned potential and then loosely by DFT, which in a few left the potential's cell as it was.", "In our tests the cohesive energies of 22 transition metals missed by 0.4 eV per atom on average, and a compound carries its elements' errors in proportion.", "The states at the Fermi level are averaged over about 0.1 eV.", "A label such as Ga1 counts that element's sites, in the structure's order.", "The formation energy is relative to hcp Sc (ferromagnetic in r²SCAN, unlike the real metal; the moments lower that metal by about 40 meV per Sc atom), ferromagnetic fcc Ni and α-Ga.", "Our list of phases has no other structure of this formula, so none was compared.", "The relaxed crystal is itself among the listed phases, one from the Materials Project."], "values": {"formation_energy_eV_per_atom": -0.466, "energy_above_hull_meV_per_atom": 0, "cohesive_energy_eV_per_atom": 3.73, "band_gap_eV": 0.0, "states_at_fermi_level_per_eV_per_atom": 0.34, "unenhanced_sommerfeld_coefficient_mJ_per_K2_per_mol_of_atoms": 0.81, "density_g_per_cm3": 6.73, "volume_Å3_per_atom": 15.93, "magnetic_order": "none", "dimensions_of_bonding": 3, "is_polar": false, "nearest_neighbours_Å": {"Ni–Ga": 2.45, "Ga–Ga": 2.61, "Sc–Ga": 2.84}, "neighbours": {"Sc": "12 Ga (8 at 2.84 and 4 at 2.93 Å)", "Ni": "8 Ga at 2.45 Å [cube]", "Ga1": "8 Ga at 2.84 Å and 4 Sc at 2.93 Å [cuboctahedron]", "Ga2": "2 Ni at 2.45 Å, 7 Ga (1 at 2.61, 2 at 2.84 and 4 at 2.93 Å) and 2 Sc at 2.84 Å"}, "shortest_distances_of_other_pairs_Å": {"Sc–Ni": 3.26}, "lowest_mixture_of_other_formulas": [{"formula": "Sc2NiGa8", "space_group": "P4/mmm", "share_of_atoms": 0.786, "formation_energy_eV_per_atom": -0.487, "structure_is_from": "the Materials Project"}, {"formula": "Ni3Ga7", "space_group": "R-3m", "share_of_atoms": 0.143, "formation_energy_eV_per_atom": -0.337, "structure_is_from": "our own calculations"}, {"formula": "Ni2Ga3", "space_group": "P-3m1", "share_of_atoms": 0.071, "formation_energy_eV_per_atom": -0.426, "structure_is_from": "the Materials Project"}], "energy_above_that_mixture_meV_per_atom": -5}, "structure": {"cell": {"a": 4.137, "c": 6.515}, "sites": [["Sc", "1a", 0, 0, 0], ["Ni", "1b", 0, 0, 0.5], ["Ga", "1c", 0.5, 0.5, 0], ["Ga", "4i", 0, 0.5, 0.2997]], "relaxed_in": "r²SCAN", "before_relaxation": {"source": "a calculated one from the Materials Project", "space_group": "P4/mmm", "cell": {"a": 4.149, "c": 6.5}, "sites": [["Sc", "1a", 0, 0, 0], ["Ni", "1b", 0, 0, 0.5], ["Ga", "1c", 0.5, 0.5, 0], ["Ga", "4i", 0, 0.5, 0.2999]]}}, "notes_on_the_results": {"notes": ["No lower state came from starting with parallel or opposed spins."]}, "run_times": {"relaxation_and_ground_state": ["r²SCAN single point, 10 runs: from 4 s (7 atoms, 72 k-points, spin-polarised) to 32 s (14 atoms, 144 k-points, spin-polarised, light settings) on 4 vCPUs, summing to 2.2 min.", "r²SCAN relaxation (7 atoms, 384 k-points, 4 steps): 12 s on 4 vCPUs (Intel Xeon 6975P-C).", "r²SCAN single point with band energies (7 atoms, 384 k-points, bands at 186 k-points): 8 s on 4 vCPUs (AMD EPYC 9R45).", "Together these used 10 vCPU-minutes."]}}